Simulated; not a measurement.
{"formula": "LaPd2In", "space_group": "P6_3/mmc", "property": "surface energy and work function", "of": {"face": "(0 0 0 1)", "terminations": ["half a plane of Pd, with In at 0.72 Å beneath it as cut", "half a plane of Pd, with La at 1.63 Å beneath it as cut"]}, "method": {"name": "r²SCAN on a slab", "program": "dft", "known_error": "In our r²SCAN tests, work functions were 0.2 eV too low on average and up to 0.7 (37 faces of 16 crystals), and five elements' mean surface energies within 21% of measurement; compounds' are untested."}, "notes": ["The surface stress is rough: in our test on one face of a metal, it went from 0.8 to 1.9 N/m with the mesh and the thickness.", "The cut leaves half of one plane on each side, and a face that ends in a whole plane can have very different values.", "The slab's two sides differ, so its energy and stress are their means, and any pair of numbers is in the order of the terminations.", "The slab is bare and stoichiometric. A learned potential (PET-OMat) chose its cut and starting positions, from which r²SCAN relaxed it, with its middle held. A reconstruction may have been missed, and no other thickness was tried."], "values": {"mean_surface_energy_J_per_m2": 1.13, "work_function_eV": [4.12, 3.33], "mean_tensile_surface_stress_averaged_over_directions_N_per_m": 0.8, "outer_atoms_move_out_from_slab_middle_A": [{"Pd": -0.38}, {"Pd": -0.44}]}, "structure": {"cell": {"a": 4.661, "c": 9.4}, "sites": [["La", "2c", "1/3", "2/3", 0.25], ["Pd", "4f", "1/3", "2/3", 0.5762], ["In", "2a", 0, 0, 0]], "relaxed_in": "r²SCAN", "starting_structure": "a measured one from the Crystallography Open Database", "slab": {"atoms": 32, "thickness_A": 18.8, "surface_cell": {"a": 4.66, "b": 8.07, "gamma": 90.0}}}, "ground_state": {"method": "r²SCAN", "program": "dft", "energy_above_hull_meV_per_atom": 0, "magnetic_order": "none"}, "notes_on_the_results": {"notes": ["The cut breaks 15.9 La–In (3.57 Å), 15.9 La–Pd (3.07 to 3.15 Å), 10.6 Pd–Pd (3.05 to 3.27 Å) and 8.0 Pd–In (2.78 Å) bonds per nm², for the two new faces together.", "Another cut of this face gives 1.09 J/m², as the mean of its two sides.", "Another cut of this face gives 1.18 J/m²."]}, "run_times": {"this_property": ["The learned potential PET-OMat, first guess at the structure, which DFT may not use (8 atoms): 9 s on 4 vCPUs (AMD EPYC).", "The learned potential PET-OMat, screening and relaxations of candidate slabs, 4 runs (at most 112 atoms): from 29 s (1 face) to 2.9 min (13 faces) on 16 vCPUs, summing to 5.0 min.", "r²SCAN relaxation in a fixed cell, 6 runs (cell with vacuum): from 14 s (16 atoms, 64 k-points, 4 steps) to 81 s (48 atoms, 16 k-points, 5 steps) on 16 vCPUs (AMD EPYC), summing to 5.7 min.", "r²SCAN single point, 8 runs: from 18 s (16 atoms, 144 k-points, cell with vacuum) to 1.7 min (48 atoms, 36 k-points, cell with vacuum) on 16 vCPUs (AMD EPYC), summing to 7.3 min.", "r²SCAN single point, 3 runs (8 atoms): from 17 s (1,008 k-points) to 2.1 min (1,320 k-points) on 4 vCPUs (AMD EPYC), summing to 3.6 min.", "Together these used 5.0 vCPU-hours.", "These runs were for 6 cuts of its faces together."]}}